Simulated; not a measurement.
{"series": "O at the asymmetric 86° boundary (8 -9 1 5)/(4 -3 -1 -15) of Ru (hcp)", "what_changes": "the coverage", "about": "These values are gathered from the members' own records, and the series may have further members that aren't given here. A pair of members is compared in the methods that have both. The methods disagree on it if two put it in opposite orders, each by more than any stated margin, and it's otherwise too close to tell if one is within that margin. Signs are counted likewise. A percentage is null where the mean size is within the margin. Agreement between methods doesn't show that they're right.", "quantities": [{"quantity": "the added specific resistance at 300 K, in fΩ m²", "methods_and_checks": ["Plane-wave DFT, of one flat boundary in a small repeat, which r²SCAN relaxed from learned potentials' proposals. Clean, it has about 0.81 fΩ m² in r²SCAN. A resistance is from the Landauer transmission, and leaves out the perfect crystals' ballistic one. We found no usable measurement of what a known amount of an impurity adds to a boundary's resistance. On elemental metals' clean boundaries this method missed its lab check, as in earlier studies, since real polycrystals resisted up to several times as much. These energies haven't been compared with measurements."], "members": [{"member": "1.93 per nm²", "note": "The host has changed its form, which the added resistance includes. With the guests taken out again, r²SCAN relaxes it to 0.65 eV a repeat above the clean form, where it has 0.752 fΩ m² against the clean form's 0.814.", "r²SCAN": 0.026, "PBEsol": 0.021, "LAK": 0.03}, {"member": "3.86 per nm²", "note": "The host has changed its form, which the added resistance includes. With the guests taken out again, r²SCAN relaxes it to 0.76 eV a repeat above the clean form, where it has 0.767 fΩ m² against the clean form's 0.814. Fewer than two of the independent searches ended on a form that r²SCAN puts within 0.03 J/m² of this one, so a lower one may well exist.", "r²SCAN": 0.089, "PBEsol": 0.08, "LAK": 0.098}, {"member": "7.72 per nm²", "note": "The host has changed its form, which the added resistance includes. With the guests taken out again, r²SCAN relaxes it to 1.12 eV a repeat above the clean form, where it has 0.869 fΩ m² against the clean form's 0.814. Fewer than two of the independent searches ended on a form that r²SCAN puts within 0.03 J/m² of this one, so a lower one may well exist.", "r²SCAN": 0.179, "PBEsol": 0.162, "LAK": 0.194}], "agreement": {"margin": 0.01, "all methods": {"on_each_member's_sign": {"agree": 3, "disagree": 0}, "on_each_pair's_order": {"agree": 3, "disagree": 0}}, "PBEsol against r²SCAN": {"on_each_member's_sign": {"agree": 3, "disagree": 0}, "on_each_pair's_order": {"agree": 3, "disagree": 0}, "mean_difference": -0.0103, "mean_absolute_difference_as_percent_of_the_mean_size": 10.5, "mean_absolute_difference_in_changes_between_members_as_percent_of_their_mean_size": 7.8}, "LAK against r²SCAN": {"on_each_member's_sign": {"agree": 3, "disagree": 0}, "on_each_pair's_order": {"agree": 3, "disagree": 0}, "mean_difference": 0.00933, "mean_absolute_difference_as_percent_of_the_mean_size": 9.5, "mean_absolute_difference_in_changes_between_members_as_percent_of_their_mean_size": 7.2}}}, {"quantity": "the segregation energy from the bulk, in eV for each guest, which favours the boundary if negative", "methods_and_checks": ["Plane-wave DFT, of one flat boundary in a small repeat, which r²SCAN relaxed from learned potentials' proposals. Clean, it has about 0.81 fΩ m² in r²SCAN. A resistance is from the Landauer transmission, and leaves out the perfect crystals' ballistic one. We found no usable measurement of what a known amount of an impurity adds to a boundary's resistance. On elemental metals' clean boundaries this method missed its lab check, as in earlier studies, since real polycrystals resisted up to several times as much. These energies haven't been compared with measurements."], "members": [{"member": "1.93 per nm²", "note": "The host has changed its form, which the added resistance includes. With the guests taken out again, r²SCAN relaxes it to 0.65 eV a repeat above the clean form, where it has 0.752 fΩ m² against the clean form's 0.814.", "r²SCAN": -2.76, "PBEsol": -2.83, "RPBE": -2.6}, {"member": "3.86 per nm²", "note": "The host has changed its form, which the added resistance includes. With the guests taken out again, r²SCAN relaxes it to 0.76 eV a repeat above the clean form, where it has 0.767 fΩ m² against the clean form's 0.814. Fewer than two of the independent searches ended on a form that r²SCAN puts within 0.03 J/m² of this one, so a lower one may well exist.", "r²SCAN": -2.8, "PBEsol": -2.88, "RPBE": -2.65}, {"member": "7.72 per nm²", "note": "The host has changed its form, which the added resistance includes. With the guests taken out again, r²SCAN relaxes it to 1.12 eV a repeat above the clean form, where it has 0.869 fΩ m² against the clean form's 0.814. Fewer than two of the independent searches ended on a form that r²SCAN puts within 0.03 J/m² of this one, so a lower one may well exist.", "r²SCAN": -2.72, "PBEsol": -2.78, "RPBE": -2.59}], "agreement": {"margin": 0.1, "all methods": {"on_each_member's_sign": {"agree": 3, "disagree": 0}, "on_each_pair's_order": {"agree": 0, "disagree": 0, "too_close_to_tell": 3}}, "PBEsol against r²SCAN": {"on_each_member's_sign": {"agree": 3, "disagree": 0}, "on_each_pair's_order": {"agree": 0, "disagree": 0, "too_close_to_tell": 3}, "mean_difference": -0.07, "mean_absolute_difference_as_percent_of_the_mean_size": 2.5, "mean_absolute_difference_in_changes_between_members_as_percent_of_their_mean_size": null}, "RPBE against r²SCAN": {"on_each_member's_sign": {"agree": 3, "disagree": 0}, "on_each_pair's_order": {"agree": 0, "disagree": 0, "too_close_to_tell": 3}, "mean_difference": 0.147, "mean_absolute_difference_as_percent_of_the_mean_size": 5.3, "mean_absolute_difference_in_changes_between_members_as_percent_of_their_mean_size": null}}}]}